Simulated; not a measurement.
{"formula": "Rb3NaMn2O8", "space_group": "P-3m1", "property": "magnetic ground state among collinear orders", "method": {"name": "r²SCAN+U (U = 1.7 eV on Mn)", "program": "dft", "known_error": "On oxides and halides with a U in our tests, it told rightly whether a magnet has a net moment or is an antiferromagnet in 158 of 184, missed measured ordered moments by 0.3 μB on average, and gave an order to 10 of 11 that really have none. Its competing phases and elements may have used any of our builds. Put on one zero, their energies agreed within 0.13 meV per atom in nine of ten, but about one magnetic run in fifty ended in another state."}, "notes": ["The moments are spins alone, and a site's is that within a sphere whose radius is about 0.4 of its atom's shortest bond.", "In our tests on oxides, the gap in r²SCAN with a U missed measured ones by 0.5 eV on average, and was about as often too wide as too narrow."], "caution": "Some of these results are doubtful; see the notes after them.", "values": {"magnetic_order": "ferromagnetic", "kind_of_order_is_decided_in_this_method": false, "net_moment_μB_per_formula_unit": 2.0, "magnetisation_T": 0.099, "site_moments_μB": {"Mn": 0.81}, "list_of_orders": [{"order": "parallel spins", "energy_meV_per_magnetic_atom": 0}, {"order": "spins opposed in none of the Mn–Mn pairs at 4.94 Å, none at 4.98 Å and all at 5.37 Å", "energy_meV_per_magnetic_atom": 0.5}, {"order": "spins opposed in all of the Mn–Mn pairs at 4.94 Å, half at 4.98 Å and all at 5.37 Å", "energy_meV_per_magnetic_atom": 0.7}, {"order": "spins opposed in all of the Mn–Mn pairs at 4.94 Å, half at 4.98 Å and none at 5.37 Å", "energy_meV_per_magnetic_atom": 0.8}]}, "structure": {"cell": {"a": 5.929, "c": 7.76}, "sites": [["Rb", "1a", 0, 0, 0], ["Rb", "2d", "1/3", "2/3", 0.3334], ["Na", "1b", 0, 0, 0.5], ["Mn", "2d", "1/3", "2/3", 0.7678], ["O", "2d", "1/3", "2/3", 0.9761], ["O", "6i", 0.1832, 0.8168, 0.6924]], "relaxed_in": "r²SCAN+U (U = 1.7 eV on Mn)", "starting_structure": "a guess, made by putting other elements into another crystal's structure, and relaxing or resizing it with learned potentials"}, "ground_state": {"method": "r²SCAN+U", "program": "dft", "energy_above_hull_meV_per_atom": 14}, "notes_on_the_results": {"notes": ["By their coarse meshes of k-points, the list's energies can be several meV off.", "The lowest orders that were compared lie within 1 meV per magnetic atom of each other, so in this method the crystal would order only below about 10 K, if at all, unless other pairs of spins couple more strongly.", "The magnetic order is undecided, since the lowest states are too close to rank with confidence. One of them has opposed spins and no net moment, and the values are for another.", "This is the lowest state found from 18 collinear starts. The list's distances and energies, per Mn, are from rougher runs with fewer k-points, on the structure relaxed from parallel spins. With the full k-points, and relaxed only where that promised a gain, the best other state lies 0.5 meV per Mn higher. The gap depends on the order: in r²SCAN+U and on the same k-points, another state, with opposed spins and no net moment, has a gap that is 0.08 eV wider. In the rougher runs, an opposed order at +0.7 meV per Mn has a gap in r²SCAN+U that is 0.28 eV wider than parallel spins'. The list leaves out further states, from +0.9 up.", "In its magnetic order, a distortion shifts atoms by up to 0.02 Å, which is averaged out in the structure that is given.", "The electrons with a U may settle in several states, and this is the lowest that a search found in this cell. A run that starts from free atoms' orbitals, with high parallel spins, ends instead in a metal. That lies 13 meV per atom above the lowest state that a search of the orbitals finds, with both on a starting guess that a learned potential had relaxed and DFT hadn't."]}}